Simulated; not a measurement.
{"conductor": "Rh (fcc)", "grain_boundary": "asymmetric 52.2° boundary (3 -4 0)/(2 -11 10) (Σ75)", "guest": "C", "series": ["One C atom in each repeat of the asymmetric 52.2° boundary (3 -4 0)/(2 -11 10) (Σ75) of Rh (fcc)"], "method_of_the_energies": "Plane-wave PAW DFT in our DFT code, at 0 K, without vibrations or spin–orbit coupling. The periodic cell has 236 atoms, and two boundaries about 15 Å apart, which an inversion makes alike. r²SCAN relaxed its atoms (to 0.015 eV/Å, on a coarser mesh, and without the program's test for saddles) and its third vector. The energies are single points on a mesh of 20 k-points in the whole zone, in a single layer along the normal, with a Gaussian smearing of 0.15 eV extrapolated to none, and with the search for lower electronic states on. Those in PBEsol and RPBE are on r²SCAN's structures, scaled evenly to each method's own bulk volume. The plane waves fade out smoothly around 540 eV in r²SCAN, 510 eV in PBEsol and 510 eV in RPBE. The segregation energy is the cost of moving the guest to the boundary from the perfect crystal, so a negative one favours the boundary. In the perfect crystal the guest has the lowest of 3 forms that r²SCAN relaxed, in holes that a learned potential proposed or in an atom's place. That cell is fixed, and has 144 sites and 72 k-points. Any of the host's atoms that are gained or lost count at the bulk's energy. The clean boundary has the same cutoffs and k-points.", "method_of_the_resistance": "Landauer transmission at zero bias between two semi-infinite perfect crystals, from plane-wave PAW DFT in our DFT code, in r²SCAN, PBEsol and LAK (the meta-GGA of Lebeda, Aschebrock and Kümmel), all on one structure. The junction's potential comes from a slab of 353 atoms, with about 15 Å or more of each crystal, k-points that span 38 Å or more, a Gaussian smearing of 0.1 eV and no search for lower electronic states. Each crystal's potential comes from a bulk run of its own. The plane waves fade out smoothly around 540 eV in r²SCAN, 510 eV in PBEsol and 570 eV in LAK. The conductance per area, G, is averaged over the electrons' energies at 300 K, with the atoms at rest, and is summed over 52 inequivalent k-points in r²SCAN, on a fixed mesh of 10×10. With G₁ and G₂ the perfect crystals' ballistic conductances, the specific resistance is 1/G − (1/G₁ + 1/G₂)/2, a formula that takes the arriving electrons' directions to be randomised. 1 fΩ m² is 10⁻¹⁵ Ω m². The junction is one boundary of the periodic cell, cut midway to the next on each side, and not relaxed again. The program's second, refined self-consistent run was left out.", "structure_found_by": "The clean boundary is the lowest that r²SCAN relaxed after a search on learned potentials. The learned potential PET-MAD relaxed one C atom in each of 190 of the boundary's holes, which gave 141 unlike sites that lie within 4 Å of its plane and beside a disturbed atom. This series takes that potential's three lowest, and others spread evenly over its ranks. This one was number 45 from the lowest, and r²SCAN relaxed it, with no annealing. The guests repeat with the cell.", "tests": "For three lone O and C atoms at such boundaries in Ru and Cu, finer meshes at the boundary changed the segregation energy by at most 0.025 eV (2.5%). A finer sum over k-points, with 15 Å of each crystal in place of 11, changed the added resistance by at most 3% of itself. Thicker grains weren't tested with a guest. Without one, grains about 1.7 times as thick changed the resistance by 7% in MoSi2, by 4% in Cu and by under 2% in seven other conductors. On 15 ordered grain boundaries in 11 conductors, 25 Å of each crystal in the slab changed the resistance by at most 0.5%. As a second code, SIESTA with TBtrans repeated 21 of our smaller general boundaries and faults in PBEsol, on the same structures and by the same formula. Of those, 9 had guests, and all were drawn at random. Our DFT code's whole resistance differed from SIESTA's by a median 0.9%, and by at most 19%.", "lab_check": "We found no usable measurement of what a known amount of an impurity adds to a boundary's resistance. On elemental metals' clean boundaries this method missed its lab check, as in earlier studies, since real polycrystals resisted up to several times as much. These energies haven't been compared with measurements.", "geometry": {"chosen": "At random, from the boundaries with unlike planes on the two sides that fit a small periodic cell, are turned by over 15° and lie over 10° from a symmetric one, leaving out those near Σ3 to Σ11. It stands for a general boundary, but isn't a draw from a real film's.", "lower grain": {"plane": "(3 -4 0)", "along_x": "[4 3 1]"}, "upper grain": {"plane": "(2 -11 10)", "along_x": "[5 0 -1]"}, "disorientation_deg": 52.2, "that_smallest_equivalent_rotation's_axis_from_the_boundary's_normal_deg": 90, "sigma": 75, "largest_strain_of_either_grain_in_the_plane_percent": 0.0, "r²SCAN_lattice_constants_A": [3.801, 3.801, 3.801]}, "guests_per_nm2": 0.92, "segregation_energy_eV": {"r²SCAN": -0.22, "PBEsol": -0.21, "RPBE": -0.16}, "resistance": {"r²SCAN": {"specific_resistance_fOhm_m2": 0.432, "conductance_per_fOhm_m2": 1.161, "perfect_crystal's_ballistic_conductance_per_fOhm_m2": {"lower grain": 2.34, "upper grain": 2.32}, "percent_of_channels_reflected": {"lower grain": 50.4, "upper grain": 49.9}, "percent_that_must_reflect_for_want_of_a_channel_at_the_same_wavevector_of_this_cell": {"lower grain": 3.0, "upper grain": 2.0}, "change_in_the_resistance_on_every_other_k_point_percent": 0.5}, "PBEsol": {"specific_resistance_fOhm_m2": 0.441, "conductance_per_fOhm_m2": 1.145, "perfect_crystal's_ballistic_conductance_per_fOhm_m2": {"lower grain": 2.33, "upper grain": 2.3}, "percent_of_channels_reflected": {"lower grain": 50.8, "upper grain": 50.2}, "percent_that_must_reflect_for_want_of_a_channel_at_the_same_wavevector_of_this_cell": {"lower grain": 3.0, "upper grain": 2.0}, "change_in_the_resistance_on_every_other_k_point_percent": 0.6}, "LAK": {"specific_resistance_fOhm_m2": 0.422, "conductance_per_fOhm_m2": 1.178, "perfect_crystal's_ballistic_conductance_per_fOhm_m2": {"lower grain": 2.35, "upper grain": 2.33}, "percent_of_channels_reflected": {"lower grain": 49.9, "upper grain": 49.5}, "percent_that_must_reflect_for_want_of_a_channel_at_the_same_wavevector_of_this_cell": {"lower grain": 3.0, "upper grain": 2.0}, "change_in_the_resistance_on_every_other_k_point_percent": 0.0}}, "its_range_across_methods_as_percent_of_their_mean": 4.4, "resistivity_that_one_such_boundary_across_a_line_every_10_nm_would_add_uOhm_cm": {"r²SCAN": 4.32, "PBEsol": 4.41, "LAK": 4.22}, "the_clean_boundary": {"r²SCAN_energy_J_m2": 1.53, "specific_resistance_fOhm_m2": {"r²SCAN": 0.414, "PBEsol": 0.423, "LAK": 0.403}}, "added_resistance": {"fOhm_m2": {"r²SCAN": 0.018, "PBEsol": 0.018, "LAK": 0.019}, "as_percent_of_the_clean": {"r²SCAN": 4.4, "PBEsol": 4.2, "LAK": 4.7}, "agreement": "Every method has the resistance rise.", "fOhm_m2_on_every_other_k_point": {"r²SCAN": 0.018, "PBEsol": 0.018, "LAK": 0.019}}, "the_boundary": {"about": "In r²SCAN, against the perfect crystal with as many atoms. An atom is disturbed if its dozen or so nearest neighbours lie, as a root mean square, over 0.27 Å from their places on either side. Those counts, the distances and the holes are of the host's atoms alone. A guest's neighbours reach to 1.25 times its shortest bond to another element, allowing for the atoms' sizes.", "guests": [{"height_over_the_boundary's_plane_A": -2.5, "neighbours_A": [["Rh", 1.97], ["Rh", 2.0], ["Rh", 2.02], ["Rh", 2.02], ["Rh", 2.03], ["Rh", 2.07]], "Voronoi_volume_A3": 8.2, "Bader_charge_e": -0.58}], "the_guest_in_the_bulk": {"sort": "an added atom", "neighbours_A": [["Rh", 2.0], ["Rh", 2.0], ["Rh", 2.0], ["Rh", 2.0], ["Rh", 2.0], ["Rh", 2.0]], "Voronoi_volume_A3": 8.0, "Bader_charge_e": -0.59}, "farthest_that_a_host_atom_moved_A": 0.22, "with_the_guests": {"repeat's_area_A2": 108.3, "excess_volume_A3_per_A2": 0.34, "disturbed_atoms_per_nm2": 36.0, "thickness_of_their_layer_A": 7.6, "change_in_pairs_within_3.24_A_per_nm2": {"Rh–Rh": -21.2}, "shortest_distances_A": {"Rh–Rh": {"here": 2.45, "in_the_bulk": 2.69}}, "roomiest_hole's_distance_to_its_atoms_A": {"here": 2.18, "in_the_bulk": 1.9}}, "clean": {"repeat's_area_A2": 108.3, "excess_volume_A3_per_A2": 0.29, "disturbed_atoms_per_nm2": 36.0, "thickness_of_their_layer_A": 7.5, "change_in_pairs_within_3.24_A_per_nm2": {"Rh–Rh": -22.2}, "shortest_distances_A": {"Rh–Rh": {"here": 2.46, "in_the_bulk": 2.69}}, "roomiest_hole's_distance_to_its_atoms_A": {"here": 2.19, "in_the_bulk": 1.9}}}, "structure": {"repeat_in_the_plane_A": [[9.6897, 0.0, 0.0], [2.2361, 11.1804, 0.0]], "lower_crystal": {"fills_the_heights_below_A": 0.0, "vectors_A": [[0.7454, 3.7268, 0.0], [-8.9443, 3.7268, 0.0], [-2.6088, 0.5218, 0.3801]], "atoms_A": [["Rh", 6.895, 3.466, -0.19]]}, "atoms_between_A": [["Rh", 5.026, 7.709, 0.182], ["Rh", 3.547, 0.261, 0.194], ["Rh", 4.292, 3.988, 0.197], ["Rh", 2.424, 8.24, 0.559], ["Rh", 1.679, 4.508, 0.571], ["Rh", 0.935, 0.781, 0.578], ["Rh", 9.494, 8.76, 0.923], ["Rh", 8.009, 1.302, 0.946], ["Rh", 8.758, 5.037, 0.959], ["Rh", 6.887, 9.273, 1.33], ["Rh", 5.407, 1.83, 1.331], ["Rh", 6.147, 5.558, 1.335], ["Rh", 3.531, 6.068, 1.702], ["Rh", 4.29, 9.811, 1.71], ["Rh", 2.801, 2.346, 1.713], ["Rh", 10.624, 6.602, 2.072], ["Rh", 11.364, 10.327, 2.077], ["Rh", 9.868, 2.867, 2.093], ["Rh", 8.747, 10.838, 2.454], ["Rh", 8.006, 7.128, 2.467], ["Rh", 7.266, 3.397, 2.473], ["Rh", 3.91, 0.196, 2.846], ["Rh", 5.392, 7.644, 2.85], ["Rh", 4.657, 3.905, 2.86], ["Rh", 2.798, 8.187, 3.193], ["Rh", 2.04, 4.395, 3.223], ["Rh", 1.307, 0.722, 3.244], ["Rh", 8.371, 1.226, 3.583], ["Rh", 9.877, 8.694, 3.587], ["Rh", 9.122, 4.953, 3.61], ["Rh", 7.239, 9.21, 3.987], ["Rh", 6.524, 5.488, 4.008], ["Rh", 5.786, 1.75, 4.012], ["Rh", 3.943, 5.969, 4.336], ["Rh", 4.661, 9.764, 4.356], ["Rh", 3.182, 2.274, 4.383], ["Rh", 10.937, 6.513, 4.703], ["Rh", 2.061, 10.237, 4.743], ["Rh", 0.549, 2.783, 4.769], ["Rh", 9.086, 10.747, 5.082], ["Rh", 8.379, 7.058, 5.12], ["Rh", 7.641, 3.328, 5.178], ["Rh", 4.304, 0.17, 5.506], ["Rh", 5.072, 3.791, 5.513], ["Rh", 5.798, 7.581, 5.54], ["Rh", 3.192, 8.164, 5.88], ["C", 2.76, 6.146, 5.961], ["Rh", 1.716, 0.706, 5.983], ["Rh", 2.392, 4.163, 6.064], ["Rh", 8.738, 1.051, 6.157], ["Rh", 10.255, 8.595, 6.234], ["Rh", 9.441, 4.892, 6.299], ["Rh", 6.881, 5.475, 6.647], ["Rh", 7.625, 9.13, 6.705], ["Rh", 6.224, 1.762, 6.775], ["Rh", 5.119, 9.681, 6.938], ["Rh", 4.368, 5.804, 7.154], ["Rh", 10.171, 2.707, 7.403], ["Rh", 2.519, 10.275, 7.547], ["Rh", 1.674, 6.415, 7.583], ["Rh", 9.536, 10.537, 7.624], ["Rh", 8.806, 6.945, 7.706], ["Rh", 4.074, 3.187, 7.845], ["Rh", 4.339, 0.463, 8.053], ["Rh", 7.81, 3.878, 8.317], ["Rh", 6.271, 7.49, 8.407], ["Rh", 3.741, 7.984, 8.424], ["Rh", 8.194, 1.399, 8.626], ["Rh", 10.759, 8.55, 8.833], ["Rh", 1.844, 4.343, 8.926], ["Rh", 2.187, 1.699, 8.954], ["Rh", 4.654, 10.296, 9.308], ["Rh", 5.526, 4.989, 9.332], ["Rh", 5.873, 2.31, 9.469], ["Rh", 8.386, 10.885, 9.779], ["Rh", 8.518, 8.275, 9.823], ["Rh", 9.213, 5.549, 9.856], ["Rh", 9.661, 2.926, 10.037], ["Rh", 0.239, 0.233, 10.146], ["Rh", 3.283, 6.154, 10.308], ["Rh", 3.671, 3.444, 10.488], ["Rh", 2.875, 8.839, 10.554], ["Rh", 3.98, 0.775, 10.71], ["Rh", 6.485, 9.297, 10.82], ["Rh", 6.894, 6.642, 10.874], ["Rh", 7.351, 3.998, 10.98], ["Rh", 7.737, 1.33, 11.2], ["Rh", 10.272, 9.843, 11.279], ["Rh", 10.646, 7.234, 11.337], ["Rh", 1.405, 4.593, 11.503], ["Rh", 1.772, 1.88, 11.669], ["Rh", 4.354, 10.432, 11.924], ["Rh", 4.709, 7.75, 11.983], ["Rh", 5.087, 5.102, 11.993], ["Rh", 5.482, 2.439, 12.163], ["Rh", 8.083, 10.945, 12.365], ["Rh", 8.418, 8.291, 12.469], ["Rh", 8.82, 5.649, 12.509], ["Rh", 9.204, 2.986, 12.669], ["Rh", 9.55, 0.313, 12.839], ["Rh", 2.838, 6.203, 13.026], ["Rh", 2.483, 8.85, 13.061], ["Rh", 3.224, 3.524, 13.159], ["Rh", 3.616, 0.881, 13.365], ["Rh", 6.218, 9.392, 13.502], ["Rh", 6.585, 6.731, 13.576], ["Rh", 6.952, 4.083, 13.668], ["Rh", 7.327, 1.412, 13.838], ["Rh", 9.93, 9.931, 13.994], ["Rh", 10.302, 7.284, 14.086], ["Rh", 0.983, 4.625, 14.174], ["Rh", 1.364, 1.958, 14.323], ["Rh", 3.978, 10.492, 14.532], ["Rh", 4.354, 7.826, 14.641], ["Rh", 4.72, 5.168, 14.648], ["Rh", 5.105, 2.522, 14.837], ["Rh", 7.709, 11.039, 15.019], ["Rh", 8.068, 8.379, 15.127]], "upper_crystal": {"fills_the_heights_above_A": 15.165, "vectors_A": [[9.6897, 0.0, 0.0], [2.2361, 11.1804, 0.0], [0.3727, -2.6585, 0.1267]], "atoms_A": [["Rh", 8.449, 5.718, 15.228]]}}, "run_times": ["relaxations of the guest in the boundary's holes, on the learned potential PET-MAD (236 atoms): 801 s on 32 vCPUs (AMD EPYC).", "r²SCAN relaxation of the boundary with its guest, in our DFT code (236 atoms): 190 s on 32 vCPUs (AMD EPYC).", "r²SCAN single points of the grains' perfect crystals, in our DFT code, 2 runs (1 atoms): 9 to 11 s each on one H200.", "r²SCAN relaxation of the clean boundary, in our DFT code (234 atoms): 13 s on one H200.", "relaxations of the guest in the perfect crystal's holes, on the learned potential PET-MAD (145 atoms): 53 s on 32 vCPUs (Intel Xeon).", "r²SCAN relaxation of the guest in the perfect crystal, in our DFT code, 3 runs (144 to 145 atoms): 11 to 31 s each on one H200.", "r²SCAN single point of the perfect supercell, in our DFT code, 2 runs (144 atoms): 12 to 71 s each on one H200.", "r²SCAN single point of the guest in the perfect crystal, in our DFT code (145 atoms): 90 s on one H200.", "PBEsol relaxation of the bulk, in our DFT code (1 atoms): 6 s on 16 vCPUs (AMD EPYC).", "PBEsol single point of the guest in the perfect crystal, in our DFT code (145 atoms): 71 s on one H200.", "PBEsol single point of the perfect supercell, in our DFT code (144 atoms): 40 s on one H200.", "RPBE relaxation of the bulk, in our DFT code (1 atoms): 6 s on 16 vCPUs (AMD EPYC).", "RPBE single point of the guest in the perfect crystal, in our DFT code (145 atoms): 49 s on one H200.", "RPBE single point of the perfect supercell, in our DFT code (144 atoms): 49 s on one H200.", "r²SCAN single point of the bicrystal with its guests, in our DFT code (236 atoms): 101 s on one H100.", "PBEsol single point of the bicrystal with its guests, in our DFT code (236 atoms): 51 s on one H100.", "PBEsol single points of the grains' perfect crystals, in our DFT code (1 atoms): 9 s on one H200.", "RPBE single point of the bicrystal with its guests, in our DFT code (236 atoms): 62 s on one H100.", "RPBE single points of the grains' perfect crystals, in our DFT code (1 atoms): 26 s on one H200.", "r²SCAN single point of the bicrystal, in our DFT code (234 atoms): 86 s on one H200.", "PBEsol single point of the bicrystal, in our DFT code (234 atoms): 45 s on one H200.", "RPBE single point of the bicrystal, in our DFT code (234 atoms): 47 s on one H200.", "r²SCAN transmission in our DFT code (353 atoms): 413 s on one H100.", "PBEsol transmission in our DFT code (353 atoms): 327 s on one H100.", "LAK transmission in our DFT code (353 atoms): 491 s on one H100.", "r²SCAN transmission in our DFT code (352 atoms): 348 s on one H200.", "PBEsol transmission in our DFT code (352 atoms): 301 s on one H200.", "LAK transmission in our DFT code (352 atoms): 393 s on one H200.", "r²SCAN relaxation of the boundary with its guests taken out again, in our DFT code (234 atoms): 196 s on 32 vCPUs (AMD EPYC)."]}